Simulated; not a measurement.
{"formula": "KFeO2", "space_group": "Pbca", "property": "relaxed structure and ground state", "method": {"name": "HSEsol", "program": "dft", "in_general": "The crystal is relaxed with density functional theory in a plane-wave PAW code, using HSEsol, a hybrid of PBEsol with a quarter of exact exchange at short range, with spin. DFT starts from a learned potential's guess (PET-MAD or PET-OMat) where that lies near the starting structure, and from the starting structure too where the guess goes far. A few collinear magnetic orders are tried wherever a moment survives, and the relaxation keeps the starting symmetry unless such an order lowers it. All this is at 0 K, for perfectly ordered crystals, without zero-point energy, spin–orbit coupling, a Hubbard U or long-range dispersion forces. Here r²SCAN relaxes each crystal first and searches its magnetic orders. HSEsol then relaxes it again on a coarser k-mesh, and its energy is corrected to the usual mesh by the change that r²SCAN shows between the two. In HSE06, where we tested it, that leaves an error of about 2 meV per atom in an insulator, and up to 20 in a metal. Where both functionals give a crystal no moments and a gap of over 0.15 eV, and r²SCAN shows that the coarser mesh displaces its structure, that is corrected in the same way.", "caveats": ["HSEsol keeps HSE06's screening length, which HSE06's authors chose partly by its agreement with 13 solids' measured band gaps, and this crystal may have been among them."]}, "values": {"volume_Å3_per_atom": 15.2, "density_g_per_cm3": 3.47, "formation_energy_eV_per_atom": -1.809, "band_gap_eV": 4.7, "least_direct_gap_eV": 4.7, "magnetic_order": "antiferromagnetic", "net_spin_moment_μB_per_formula_unit": 0.0, "largest_atomic_spin_moment_μB": 3.68}, "structure": {"cell": {"a": 5.55, "b": 11.134, "c": 15.743}, "sites": [["K", "8c", 0.2087, 0.2331, 0.1834], ["K", "8c", 0.2404, 0.0123, 0.5599], ["Fe", "8c", 0.2244, 0.2356, 0.4349], ["Fe", "8c", 0.2667, 0.5098, 0.8103], ["O", "8c", 0.0539, 0.5206, 0.2137], ["O", "8c", 0.0601, 0.697, 0.0107], ["O", "8c", 0.1422, 0.5927, 0.3971], ["O", "8c", 0.172, 0.1667, 0.8422]], "relaxed_in": "HSEsol", "starting_structure": "a measured one from the Crystallography Open Database", "before_relaxation": {"space_group": "Pbca", "cell": {"a": 5.577, "b": 11.227, "c": 15.89}, "sites": [["K", "8c", 0.184, 0.238, 0.18], ["K", "8c", 0.242, 0.008, 0.572], ["Fe", "8c", 0.215, 0.237, 0.435], ["Fe", "8c", 0.243, 0.506, 0.817], ["O", "8c", 0.068, 0.519, 0.216], ["O", "8c", 0.091, 0.711, 0.017], ["O", "8c", 0.157, 0.584, 0.404], ["O", "8c", 0.218, 0.169, 0.839]]}}, "measured": ["Measured at an unlisted temperature: a = 5.577 Å, b = 11.227 Å and c = 15.890 Å (Tomkowicz and Szytuła, Journal of Physics and Chemistry of Solids 38, 1117, 1977; COD 1530885). The relaxed volume is 2.2% smaller. In the measured cell, the relaxed fractional coordinates put every atom within 0.27 Å of its measured place. One K atom's nearest neighbours in the measured crystal include O at 2.82 Å, and in the relaxed one those two lie 3.21 Å apart, while another O has come from 3.17 to 2.83 Å."], "notes_on_the_results": {"notes": ["Relaxed KFeO₂: space group Pbca, 64 atoms in the primitive cell, 15.20 Å³ per atom, 3.47 g/cm³", "Neighbours: K1 has 8 O at 2.75 to 3.35 Å and 1 Fe at 3.27 Å [1 more O at 3.49 Å]. K2 has 6 O (5 at 2.61 to 2.87 and 1 at 3.33 Å), 1 Fe at 3.17 Å and 4 K at 3.28 to 3.45 Å [2 more O at 3.51 to 3.58 Å]. Fe1 and Fe2 have 4 O at 1.84 to 1.85 Å [FeO₄ tetrahedron, angles 107 to 114°]. O1 and O4 have 2 Fe at 1.84 to 1.85 Å (131 to 138° apart) and 4 K (2 at 2.66 to 2.83 and 2 at 3.21 to 3.35 Å). O2 and O3 have 2 Fe at 1.85 Å (131 to 139° apart) and 3 K at 2.61 to 3.03 Å. The shortest Fe–Fe distance is 3.36 Å.", "DFT ends in this structure both from the starting structure and from a learned potential's guess. Those two relaxations were in r²SCAN, from whose result HSEsol went on.", "Formation energy: −1.809 eV per atom, from bcc K (space group Im-3m), ferromagnetic bcc Fe (space group Im-3m) and O₂ molecules.", "Magnetism: antiferromagnetic, with no net moment. Spins are opposed in all of the Fe2–Fe2 pairs at 3.36 Å and in all of the Fe1–Fe2 pairs at 3.37 Å. The spins form alternating (120) layers, 2.0 Å apart. The moments within atomic spheres, whose radii are about 0.4 of each atom's shortest bond and so grow with it, are Fe1 ±3.67, Fe2 ±3.68 μB. r²SCAN searched the magnetic orders from 85 collinear starts, and its best with opposed spins was then relaxed in HSEsol, as were parallel spins. In HSEsol it lies 332 meV per Fe below them. In r²SCAN itself, the best order with opposed spins lies 449 meV per Fe below parallel spins.", "r²SCAN had relaxed the crystal to 15.44 Å³ per atom.", "Band gap (HSEsol): 4.70 eV, direct, at the zone-boundary point k = (0.5, 0, 0). The conduction bands are as low at a point near k = (0.33, 0, 0), to within 0.01 eV. On this structure r²SCAN's gap is 2.76 eV, and direct. Here k is in the reciprocal axes of the conventional cell."]}, "run_times": {"this_calculation": ["The learned potential PET-OMat, first guess at the structure, which DFT may not use (64 atoms): 15 s on 4 vCPUs (AMD EPYC).", "r²SCAN single point, 90 runs (64 atoms, spin-polarised): from 11 s (6 k-points, light settings) to 2.0 min (48 k-points) on 16 vCPUs, summing to 41 min.", "r²SCAN single point, 3 runs (64 atoms): from 18 s (6 k-points, light settings) to 34 s (2 k-points, spin-polarised) on 4 vCPUs (AMD EPYC), summing to 75 s.", "r²SCAN relaxation, 3 runs (64 atoms, 8 k-points, spin-polarised): from 46 s to 88 s (both of those: 6 steps) on 16 vCPUs, summing to 3.3 min.", "HSEsol single point, 4 runs (64 atoms, 2 k-points, spin-polarised): 8.1 to 13 min each on 16 vCPUs (AMD EPYC), summing to 43 min.", "PBEsol+U single point, 2 runs (64 atoms, 4 k-points, spin-polarised): 26 to 33 s each on 4 vCPUs (AMD EPYC).", "HSEsol relaxation, 2 runs (64 atoms, 2 k-points, spin-polarised): 34 min (7 steps) and 45 min (6 steps) on 16 vCPUs (AMD EPYC).", "r²SCAN single point with band energies, 3 runs (64 atoms, 48 k-points, spin-polarised): from 3.0 min (bands at 20 k-points) to 3.4 min (bands at 39 k-points) on 16 vCPUs, summing to 9.7 min.", "HSEsol single point with band energies (64 atoms, 6 k-points, bands at 3 k-points, spin-polarised): 17 min on 32 vCPUs (Intel Xeon).", "Together these used 56 vCPU-hours."]}}